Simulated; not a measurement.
{"formula": "CsLi2YI6", "space_group": "P1", "property": "orbital make-up of the electronic states", "method": {"name": "r²SCAN+rVV10, with Löwdin's projections of the states", "program": "our DFT code", "known_error": "In our tests on 61 crystals, our DFT code and VASP agreed within 0.05 eV on a centre and 1 point on a share nine times in ten, but another choice of orbitals often changes a share by 10 to 60% of itself, and typically moves a centre by 0.1 eV, or by 0.3 for an early metal's d and 0.7 for a metal's p."}, "notes": ["Our DFT code projects the states on free atoms' orbitals, made orthogonal by Löwdin's method, and our own script averages over energy, so counts and shares are approximate.", "A shell's centre is the mean energy of the middle 80% of its filled states, over all its element's atoms, and its marks are the means around their 10% and 90% points. Its count includes its share of the bonds, so a formally empty shell has one too.", "Energies are from the valence-band top, and states are counted down to −17 eV. A shell may have gaps between its marks, so its centre is a mean and needn't be a level. Weight in a distant band can pull a mark far out, and the centre too.", "The shares of the highest filled and the lowest empty state are means over any states that are degenerate with them. Those within 0.3 eV can differ, since a flatter band nearby can outweigh that state.", "The rest of the states lies in shells that aren't named, such as most elements' outer s, or in no orbital, as between the atoms. Most metals' empty p shells aren't projected on, so their neighbours' counts and shares take in part of that weight.", "The empty d shell of Cs isn't projected on, so the other atoms' shares take in part of that weight.", "The d shell of Y is wide enough to take in part of the neighbours' states, so its weight in the filled states can be too high.", "These states are calculated without spin–orbit coupling, which would split Cs 5p and I 5p.", "The remaining notes are on the crystal's structure and ground state.", "The gap of a halide in r²SCAN+rVV10 is typically 25 to 35% too narrow, by our tests.", "With spin–orbit coupling a gap in r²SCAN+rVV10 is usually too narrow, so it needn't be nearer the real one than the gap without."], "values": {"filled_shells": {"Cs 5p": {"electrons_per_atom": 6.0, "centre_eV": -7.25, "lower_mark_eV": -7.3, "upper_mark_eV": -7.2}, "Y 4d": {"electrons_per_atom": 1.8, "centre_eV": null, "lower_mark_eV": null, "upper_mark_eV": -0.9}, "I 5p": {"electrons_per_atom": 5.5, "centre_eV": -1.27, "lower_mark_eV": -2.4, "upper_mark_eV": -0.3}}, "shares_within_0.3_eV_of_the_valence_band_top_percent": {"I 5p": 98, "Y 4d": 1, "the rest": 1}, "shares_within_0.3_eV_of_the_conduction_band_bottom_percent": {"Y 4d": 81, "I 5p": 10, "the rest": 9}, "shares_of_the_highest_filled_state_percent": {"I 5p": 98, "Y 4d": 1, "the rest": 1}, "shares_of_the_lowest_empty_state_percent": {"Y 4d": 79, "I 5p": 6, "the rest": 15}}, "structure": {"cell": {"a": 7.689, "b": 8, "c": 8.438, "alpha": 102.04, "beta": 103.85, "gamma": 116.3}, "sites": [["Cs", "1a", 0, 0, 0], ["Li", "1a", 0.1125, 0.6496, 0.5946], ["Li", "1a", 0.5355, 0.713, 0.3157], ["Y", "1a", 0.4368, 0.2297, 0.654], ["I", "1a", 0.2835, 0.4452, 0.441], ["I", "1a", 0.4498, 0.4892, 0.9774], ["I", "1a", 0.4544, 1.013, 0.3265], ["I", "1a", 0.4792, 0.9713, 0.8479], ["I", "1a", 0.9022, 0.4802, 0.7901], ["I", "1a", 0.9621, 0.8978, 0.5076]], "relaxed_in": "r²SCAN+rVV10", "starting_structure": "a calculated one from the Alexandria database"}, "ground_state": {"method": "r²SCAN+rVV10", "program": "our DFT code", "energy_above_hull_meV_per_atom": 53, "magnetic_order": "none"}, "notes_on_the_results": {"notes": ["Part of Y 4d lies far down, among the s bands, which pull its lower mark down to −9.7 eV, and can pull its centre too, which comes out at −2.34 eV, so neither is given as a value.", "The highest energy at which Cs 5p holds most of the states is −7.20 eV, and the next band begins 4.20 eV above that."]}, "run_times": {"this_property": ["Our DFT code, r²SCAN+rVV10 single point with density of states (10 atoms, 4×4×4 k-mesh, 648-point k-mesh for the density of states): 3.4 min on 16 vCPUs (Intel Xeon)."]}}